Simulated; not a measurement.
{"formula": "MoSb2O6", "space_group": "P-1", "property": "Seebeck coefficient against doping and temperature", "of": {"carriers": "electrons"}, "method": {"name": "Boltzmann equation at a constant relaxation time, on HSE06's bands with spin–orbit coupling, as our own script fitted them to its levels and r²SCAN's", "program": "The DFT code and BoltzTraP2 26.3.1", "known_error": "In our only tests with gaps over 1 eV in r²SCAN, on three oxides and TiCoSb, whose gaps reach 2.2 eV, it fell short of all 14 measured coefficients, typically by a third. Our checks add no k-points between the lines that a note describes, so a value can occasionally be off by several times what they show, above all where many bands cross near an edge, as in a supercell."}, "notes": ["Each mass is that of one parabolic band with as many electrons and the same conductivity or Seebeck coefficient.", "While one sign of carrier conducts, the coefficient depends on how the relaxation time changes with energy, and not on its length. The second set of values has scattering in proportion to the density of states, which in doped crystals missed measurements by more, nearly always falling short, and sometimes had the wrong sign.", "The highest power factor is sought among the dopings of 10¹⁷ to 10²¹ per cm³ that give the coefficient the carriers' own sign, and leave the Fermi level within 0.5 eV of the gap.", "Doping only moves the Fermi level in the static crystal's bands, which is crude at 10²¹ per cm³. Phonon drag and polarons are left out, and whether the crystal can be so doped or so heated isn't calculated.", "The remaining notes are on the crystal's structure and ground state.", "The gap in r²SCAN is typically 20 to 30% too narrow, by our tests."], "caution": "Some of these results are doubtful; see the notes after them.", "values": {"net_doping_per_cm3": [1e+18, 1e+19, 1e+20, 1e+21], "seebeck_coefficient_microvolt_per_K": {"300 K": [-570, -372, -175, -26], "600 K": [-629, -430, -232, -50], "900 K": [-661, -463, -264, -72]}, "seebeck_coefficient_with_scattering_by_density_of_states_microvolt_per_K": {"300 K": [-564, -366, -168, -9], "600 K": [-616, -418, -219, -27], "900 K": [-644, -445, -246, -46]}, "seebeck_coefficient_by_axis_microvolt_per_K": {"best conducting": {"300 K": [-571, -373, -176, -29], "600 K": [-631, -432, -235, -57], "900 K": [-664, -466, -268, -77]}, "second": {"300 K": [-569, -371, -174, -18], "600 K": [-625, -427, -228, -35], "900 K": [-655, -456, -257, -58]}, "third": {"300 K": [null, null, null, null], "600 K": [null, null, null, null], "900 K": [null, null, null, null]}}, "conductivity_over_relaxation_time_1e18_per_ohm_m_s": {"300 K": [0.021, 0.21, 2.1, 16], "600 K": [0.02, 0.19, 1.9, 15], "900 K": [0.018, 0.18, 1.7, 13]}, "conductivity_over_relaxation_time_by_axis_1e18_per_ohm_m_s": {"best conducting": {"300 K": [0.04, 0.4, 3.9, 31], "600 K": [0.037, 0.37, 3.6, 29], "900 K": [0.034, 0.34, 3.3, 27]}, "second": {"300 K": [0.024, 0.24, 2.3, 16], "600 K": [0.021, 0.21, 2.1, 15], "900 K": [0.019, 0.19, 1.8, 13]}, "third": {"300 K": [null, null, null, null], "600 K": [null, null, null, null], "900 K": [null, null, null, null]}}, "fermi_level_above_the_conduction_band_bottom_eV": {"300 K": [-0.12, -0.06, 0.01, 0.21], "600 K": [-0.28, -0.16, -0.03, 0.21], "900 K": [-0.45, -0.27, -0.08, 0.19]}, "conductivity_mass_in_electron_masses": {"300 K": [1.3, 1.3, 1.4, 1.8], "600 K": [1.4, 1.4, 1.5, 1.9], "900 K": [1.6, 1.6, 1.6, 2.1]}, "seebeck_mass_in_electron_masses": {"300 K": [1.8, 1.8, 1.7, 0.85], "600 K": [1.4, 1.4, 1.4, 0.84], "900 K": [1.2, 1.2, 1.2, 0.83]}, "highest_power_factor_over_relaxation_time_1e10_W_per_m_K2_s": {"300 K": 6.4, "600 K": 11, "900 K": 14}, "doping_at_that_power_factor_per_cm3": {"300 K": 1e+20, "600 K": 2e+20, "900 K": 3e+20}, "seebeck_coefficient_at_that_power_factor_microvolt_per_K": {"300 K": -172, "600 K": -177, "900 K": -182}, "gap_of_these_bands_eV": 2.4}, "structure": {"cell": {"a": 7.534, "b": 7.561, "c": 10.18, "alpha": 70.37, "beta": 70.96, "gamma": 83.29}, "sites": [["Mo", "2i", 0.2229, 0.2765, 0.0152], ["Mo", "2i", 0.2725, 0.7799, -0.001], ["Sb", "2i", 0.0614, 0.1256, 0.6752], ["Sb", "2i", 0.1314, 0.5622, 0.6706], ["Sb", "2i", 0.3806, 0.9202, 0.3349], ["Sb", "2i", 0.4228, 0.3717, 0.3332], ["O", "2i", 0.0219, 0.7345, 0.9405], ["O", "2i", 0.0841, 0.728, 0.1856], ["O", "2i", 0.1278, 0.798, 0.4325], ["O", "2i", 0.1953, 0.3739, 0.5638], ["O", "2i", 0.2363, 0.0232, 0.9413], ["O", "2i", 0.2437, 0.0831, 0.183], ["O", "2i", 0.2568, 0.4689, 0.0643], ["O", "2i", 0.2724, 0.4, 0.8133], ["O", "2i", 0.3088, 0.1146, 0.4353], ["O", "2i", 0.3859, 0.6879, 0.5611], ["O", "2i", 0.3983, 0.7556, 0.8162], ["O", "2i", 0.469, 0.7628, 0.0596]], "relaxed_in": "r²SCAN", "starting_structure": "a measured one from the Crystallography Open Database"}, "ground_state": {"method": "r²SCAN", "program": "dft", "energy_above_hull_meV_per_atom": 0, "magnetic_order": "none"}, "notes_on_the_results": {"notes": ["The bands are r²SCAN's, corrected by a fit to HSE06's own levels at 37 k-points. Near the edges the fit misses a point that is left out of it by about 2 meV, on average.", "The bands have a gap of 2.40 eV, against a gap of 1.75 eV in r²SCAN with spin–orbit coupling.", "Within 0.3 eV of their bottom, the conduction bands have minima at the zone-boundary point k = (0, 0, 0.5) (one valley). Here k is in the reciprocal axes of the conventional cell. Valleys with a barrier of under 15 meV between them count as one. Where two bands cross, the interpolation can make the crossing look like a valley.", "The sums count the calculated bands' states within 1.2 eV of the band edges, with BoltzTraP2's limit on the Fermi function's argument (fd._FD_XMAX) set to 60. For the second set, our script finds the mean squared velocity at each energy in bins of 0.005 meV, on up to eight randomly shifted k-meshes.", "BoltzTraP2 interpolated the bands from 825 k-points that symmetry leaves distinct, and misses further points near the edges by about 1 meV. The crystal's lattice planes lie up to 9.1 Å apart, so each k-point near a band edge was put on a line of 12 across the zone, at right angles to those planes. As a check, the sums were repeated with lines of half as many, and with a Fourier series that is smoother from one line to the next, each time with other random shifts. That changes the given tables of Seebeck coefficients and conductivities by 1% or less, with a coefficient's size taken as at least 86 μV/K and at most 500. The values along an axis are null wherever it conducts under 2% as well as the best, since the fit's errors of a few meV can exceed the bands' own dispersion along it.", "The values without an axis are for grains of all orientations side by side. In so low a symmetry the axes are the conductivity's principal ones, which are found anew at each doping and temperature. It can conduct under 5% as well along the third as it does at best, so the coefficient there is of little use."]}, "run_times": {"this_property": ["r²SCAN+SOC single point with band energies, 9 runs (36 atoms, 18 k-points): from 36 s (bands at 21 k-points) to 2.0 min (bands at 43 k-points) on 16 vCPUs, summing to 13 min.", "Gaussian-process model of a hybrid's correction to the bands, 3 runs: 1 to 2 s each on 4 vCPUs (AMD EPYC), summing to 5 s.", "HSE06+SOC single point with band energies, 5 runs (36 atoms, 12 k-points, bands at 6 k-points, light settings): 3.3 to 4.4 min each on 32 vCPUs (Intel Xeon), summing to 20 min.", "r²SCAN+SOC single point with band energies, 12 runs (36 atoms, 18 k-points): from 80 s to 7.8 min (both of those: bands at 47 k-points) on 16 vCPUs (Intel Xeon), summing to 35 min.", "BoltzTraP2, band interpolation and Boltzmann transport, 3 runs (36 atoms, 15 bands): from 16 s (519 irreducible k-points) to 19 s (825 irreducible k-points) on 4 vCPUs (AMD EPYC), summing to 51 s.", "BoltzTraP2, band interpolation and search for valleys (36 atoms, 15 bands, 272 irreducible k-points): 4 s on 4 vCPUs (AMD EPYC).", "Together these used 24 vCPU-hours."]}}